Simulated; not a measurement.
{"formula": "Ca2Ni3", "space_group": "Cmce", "property": "surface energy and work function", "of": {"face": "(1 1 0)", "termination": "half a plane of Ni, with CaNi at 0.71 Å beneath it as cut"}, "method": {"name": "r²SCAN on a slab", "program": "dft", "known_error": "In our r²SCAN tests, work functions were 0.2 eV too low on average and up to 0.7 (37 faces of 16 crystals), and five elements' mean surface energies within 21% of measurement; compounds' are untested."}, "notes": ["The slab has no spin, so any moment that Ni would take up at the face is left out.", "The surface stress is rough: in our test on one face of a metal, it went from 0.8 to 1.9 N/m with the mesh and the thickness.", "The cut leaves half of one plane on each side, and a face that ends in a whole plane can have very different values.", "The slab is bare and stoichiometric. A learned potential (PET-OMat) chose its cut and starting positions, from which r²SCAN relaxed it. A reconstruction may have been missed, and no other thickness was tried."], "values": {"surface_energy_J_per_m2": 1.21, "work_function_eV": 3.08, "tensile_surface_stress_averaged_over_directions_N_per_m": 1.3, "outer_atoms_move_out_from_slab_middle_A": {"Ni": -0.36}}, "structure": {"cell": {"a": 4.913, "b": 9.686, "c": 7.449}, "sites": [["Ca", "8f", 0, 0.158, 0.4048], ["Ni", "4a", 0, 0, 0], ["Ni", "8e", 0.25, 0.4144, 0.25]], "relaxed_in": "r²SCAN", "starting_structure": "a calculated one, made by putting other elements into a structure from the Materials Project or the Crystallography Open Database and relaxing it with the learned potential PET-OMat", "slab": {"atoms": 60, "thickness_A": 13.1, "surface_cell": {"a": 5.43, "b": 14.9, "gamma": 90.0}}}, "ground_state": {"method": "r²SCAN", "program": "dft", "energy_above_hull_meV_per_atom": 9, "magnetic_order": "none"}, "notes_on_the_results": {"notes": ["The cut breaks 29.7 Ca–Ni (2.90 to 3.39 Å), 12.4 Ca–Ca (3.35 to 3.37 Å) and 9.9 Ni–Ni (2.38 to 2.46 Å) bonds per nm², for the two new faces together.", "Another cut of this face gives 1.22 J/m², as the mean of its two sides."]}, "run_times": {"this_property": ["The learned potential PET-OMat, first guess at the structure, which DFT may not use (10 atoms): 11 s on 4 vCPUs (AMD EPYC).", "The learned potential PET-OMat, screening and relaxations of candidate slabs, 3 runs (at most 112 atoms): from 50 s (1 face) to 4.2 min (13 faces) on 16 vCPUs (AMD EPYC), summing to 5.9 min.", "r²SCAN relaxation in a fixed cell, 5 runs (cell with vacuum): from 50 s (30 atoms, 40 k-points, 4 steps) to 3.0 min (60 atoms, 21 k-points, 4 steps) on 16 vCPUs (Intel Xeon), summing to 10 min.", "r²SCAN single point, 10 runs: from 19 s (10 atoms, 1,089 k-points) to 4.0 min (40 atoms, 70 k-points, cell with vacuum) on 16 vCPUs (Intel Xeon), summing to 16 min.", "Together these used 8.5 vCPU-hours.", "These runs were for 5 cuts of its faces together."]}}